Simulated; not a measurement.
{"formula": "AgMnPuO6", "space_group": "P-31c", "property": "Bader charges", "method": {"name": "r²SCAN+U (U = 1.7 eV on Mn and 1 eV on Pu), with Bader's analysis of the density", "program": "our DFT code", "known_error": "In our tests on over 100 crystals, our DFT code's and VASP's mean charges of an element differed by 0.01 e in the median, and by about 0.3 e at most, in perchlorates, where our DFT code's match a calculation with all the electrons."}, "notes": ["A Bader charge is not an oxidation state: in a salt it's usually smaller, and in an alloy it also counts how the atoms share the space.", "Our own script averages the atoms' charges, and gives any maximum of the density on a bond between two like atoms of a non-metal or metalloid to those atoms.", "The values leave out spin–orbit coupling.", "The remaining notes are on the crystal's structure and ground state.", "The ground state's two gaps alone don't show whether spin–orbit coupling has inverted the bands.", "In our tests on oxides, the gap in r²SCAN with a U missed measured ones by 0.5 eV on average, and was about as often too wide as too narrow.", "With spin–orbit coupling a gap in r²SCAN+U is usually too narrow, unless the bands are inverted, so it needn't be nearer the real one than the gap without.", "r²SCAN+U can choose the wrong magnetic order, or give one to a crystal that really has none."], "caution": "The crystal's structure or ground state is in some doubt; see the notes after the results.", "structure": {"cell": {"a": 5.213, "c": 9.813}, "sites": [["Ag", "2b", 0, 0, 0], ["Mn", "2c", "1/3", "2/3", 0.25], ["Pu", "2d", "2/3", "1/3", 0.25], ["O", "12i", 0.0157, 0.3716, 0.144]], "relaxed_in": "r²SCAN+U (U = 1.7 eV on Mn and 1 eV on Pu)", "starting_structure": "a calculated one from the Alexandria database"}, "values": {"mean_charges_e": {"Ag": 0.93, "Mn": 1.96, "Pu": 2.72, "O": -0.93}, "mean_basin_volumes_Å3": {"Ag": 16.7, "Mn": 6.8, "Pu": 13.5, "O": 13.1}}, "ground_state": {"method": "r²SCAN+U", "program": "our DFT code", "energy_above_hull_meV_per_atom": 166, "magnetic_order": "ferromagnetic"}, "notes_on_the_results": {"notes": ["The remaining notes are on the crystal's structure and ground state.", "The ground state's moments on plutonium are the spins alone, without the orbital moments that spin–orbit coupling brings. The real moments on plutonium, and their order, may be quite different, or they may vanish."]}, "run_times": {"this_property": ["Our DFT code, r²SCAN+U single point with Bader charges (18 atoms, 196 k-points, spin-polarised): 40 s on 16 vCPUs (Intel Xeon)."]}}